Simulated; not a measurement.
{"material": "amorphous La₄₁Hf₂₄Nb₁₈Ti₁₇ oxide", "family": "optical oxide films and glasses", "design": {"base": "La", "second": "Hf", "second_percent": 24, "third": "Ti", "third_percent": 17, "fourth": "Nb", "fourth_percent": 18}, "nominal_atomic_percent": {"Hf": 8.32, "La": 14.21, "Nb": 6.24, "O": 65.34, "Ti": 5.89}, "method": "One cell of this glass, which learned potentials quenched from the melt and DFT then relaxed. One cell's values scatter about the glass's. Springs kept the hot anions from pairing. So fast a quench leaves more disorder than a real glass has, and the composition may really crystallise or unmix. VASP then calculated the cells in r²SCAN+rVV10 at one k-point, without spin. A cell counts as relaxed if no force is over 0.15 eV/Å. A learned potential proposes how the ions follow a strain or a field, and directions in which it slides are pinned. That can leave one cell's modulus a fifth too high. The moduli are Voigt's averages, an upper bound. Neighbours are counted within 1.32 times the cation's usual distance to its three nearest anions, and their means are over the cations. The mean bond length averages each kind of bond's median. The formation energy is from the elements' crystals and molecules, whose runs had their own cutoff and k-meshes, with no correction. The electrons' responses are plain r²SCAN's. The spectrum is of independent electrons on a finer mesh, with the empty bands raised by HSE06's shift. Tauc's line is fitted where α is 30,000 to 200,000 per cm, and no gap is given where it ends well below the cells' lowest transitions. The index is at 633 nm, from ε∞ in a finite field, with that spectrum's dispersion.", "check_against_measurements": {"summary": "Against measurements on dense films and bulk glasses of oxides and oxynitrides, this method's mean error, and its root-mean-square error in a change, were: density 1% low and 5% (45 cases); Young's modulus 18% low and 21% (29 cases); index 1% high and 3% (34 cases); dielectric constant κ 3% low and 37% (76 cases); Tauc gap 13% low and 23% (31 cases, and 1 with no value). Over amorphous materials of all sorts, they were 1% high and 2% for 50 bond lengths, and 1% high and 13% for 53 coordination numbers. No formation energy or thermal conductivity was compared.", "properties": {"density": {"bar": "met", "least_change_taken_as_resolved": "12%"}, "Young's modulus": {"bar": "missed, with an error in a change of 21% (23% among films), against a bar of 11% and 64% for predicting no change", "least_change_taken_as_resolved": "26%"}, "refractive index": {"bar": "missed, with an error in a change of 4.1% among films, against a bar of 3.5% and 19% for predicting no change", "least_change_taken_as_resolved": "7%"}, "dielectric constant κ": {"bar": "missed, with an error in a change of 37% (45% among films), against a bar of 15% and 90% for predicting no change", "least_change_taken_as_resolved": "57%"}, "Tauc gap": {"bar": "missed, with an error in a change of 23%, against a bar of 9% and 39% for predicting no change", "least_change_taken_as_resolved": "26%"}, "mean bond length": {"bar": "missed, with an error in a change of 2.7% among films, against a bar of 2% and 22% for predicting no change", "least_change_taken_as_resolved": "4%"}, "mean coordination number": {"bar": "missed, with an error in a change of 13% (15% among films), against a bar of 10% and 69% for predicting no change", "least_change_taken_as_resolved": "17%"}}}, "known_limit": "In the comparison with measurements, five of nine films with much La or Zr had a calculated κ of 1.6 to 1.8 times the measured one, though two of LaLuO₃ had a third too little. So a rise in κ that comes from adding either may not be real.", "atoms_in_the_cell": {"Hf": 9, "La": 14, "Nb": 6, "O": 66, "Ti": 6}, "density_g_per_cm3": 6.136, "youngs_modulus_gpa": 84.396, "mean_coordination": 6.114, "mean_bond_length_angstrom": 2.228, "formation_energy_ev_per_atom": -3.553, "bulk_modulus_gpa": 80.841, "shear_modulus_gpa": 31.823, "failures": [], "structure_from_the_learned_potential": {"cubic_cell_side_angstrom": 11.388, "positions_angstrom": {"Hf": [[9.612, 4.27, 7.746], [9.507, 3.007, 4.54], [3.858, 4.411, 7.277], [1.194, 6.873, 8.193], [3.446, 7.996, 6.035], [11.223, 2.626, 10.537], [2.766, 3.621, 3.774], [11.337, 4.166, 2.124], [9.924, 5.591, 10.986]], "La": [[8.026, 6.397, 2.841], [6.297, 10.009, 8.237], [9.161, 7.73, 8.136], [4.723, 7.919, 1.488], [2.472, 4.986, 10.813], [4.977, 1.986, 9.516], [5.974, 9.808, 4.581], [0.405, 8.377, 0.628], [6.057, 0.675, 1.855], [2.274, 0.921, 0.843], [1.363, 2.296, 7.503], [6.402, 5.774, 10.031], [11.235, 6.086, 5.057], [0.493, 0.497, 4.104]], "Nb": [[8.734, 10.962, 6.029], [7.991, 3.153, 0.425], [8.332, 8.888, 0.118], [3.178, 9.344, 9.672], [9.66, 0.205, 0.982], [6.551, 5.976, 6.291]], "O": [[8.341, 1.588, 1.622], [10.66, 9.926, 5.407], [5.7, 6.032, 2.68], [11.21, 5.989, 1.142], [8.055, 5.157, 0.543], [10.56, 2.6, 8.583], [1.922, 10.554, 2.632], [9.284, 8.354, 1.985], [9.732, 4.792, 3.416], [7.066, 7.663, 0.758], [6.704, 6.92, 7.891], [8.176, 2.84, 7.638], [3.825, 8.273, 4.063], [3.687, 2.419, 7.705], [1.626, 7.192, 10.187], [1.155, 3.349, 0.722], [11.3, 1.011, 0.504], [7.535, 3.148, 4.246], [1.715, 6.871, 6.208], [5.611, 1.023, 4.186], [2.056, 10.018, 10.986], [10.07, 10.056, 11.316], [6.692, 7.132, 4.896], [4.543, 8.32, 10.353], [10.298, 10.878, 2.567], [9.944, 3.642, 0.573], [2.577, 3.747, 5.759], [8.32, 10.078, 4.23], [3.254, 4.402, 1.907], [2.226, 5.103, 8.343], [2.573, 8.582, 7.972], [4.766, 5.574, 0.27], [9.319, 0.093, 7.836], [7.716, 8.875, 9.744], [4.712, 4.454, 9.151], [4.426, 1.324, 0.327], [0.313, 8.378, 3.367], [11.375, 4.667, 9.993], [0.993, 0.174, 6.712], [1.66, 2.106, 9.853], [9.683, 1.098, 5.185], [1.163, 4.841, 3.554], [4.116, 10.829, 9.138], [4.458, 6.278, 6.496], [7.785, 10.602, 0.741], [4.824, 3.605, 3.728], [10.846, 2.443, 3.179], [7.003, 0.122, 6.235], [8.769, 5.412, 9.246], [10.838, 6.039, 7.525], [2.224, 1.857, 3.222], [5.753, 4.061, 6.279], [6.906, 0.713, 9.108], [10.653, 3.764, 5.991], [9.427, 7.502, 4.499], [11.359, 8.659, 7.9], [1.95, 9.427, 5.322], [8.356, 5.341, 6.389], [5.419, 9.934, 2.354], [7.045, 3.255, 10.257], [4.894, 9.269, 6.544], [2.426, 7.97, 1.779], [9.787, 7.57, 10.705], [8.147, 9.26, 6.82], [6.37, 3.266, 1.464], [9.164, 1.665, 10.595]], "Ti": [[0.671, 9.8, 6.599], [9.847, 9.013, 3.658], [5.056, 4.595, 1.859], [2.106, 8.923, 3.341], [5.945, 2.693, 4.835], [8.55, 1.467, 8.753]]}}, "structure_relaxed_by_dft": {"cubic_cell_side_angstrom": 11.384, "positions_angstrom": {"Hf": [[9.561, 4.27, 7.686], [9.469, 3.018, 4.513], [3.897, 4.411, 7.27], [1.212, 6.823, 8.196], [3.434, 7.983, 6.058], [11.27, 2.658, 10.521], [2.758, 3.644, 3.772], [11.312, 4.178, 2.117], [9.928, 5.595, 10.969]], "La": [[8.06, 6.407, 2.825], [6.252, 9.972, 8.249], [9.172, 7.734, 8.151], [4.721, 7.858, 1.564], [2.525, 4.95, 10.813], [4.929, 1.958, 9.513], [5.932, 9.839, 4.574], [0.382, 8.367, 0.679], [6.074, 0.666, 1.835], [2.28, 0.899, 0.875], [1.374, 2.37, 7.471], [6.393, 5.823, 10.052], [11.228, 6.083, 5.065], [0.462, 0.517, 4.091]], "Nb": [[8.7, 10.987, 6.032], [7.994, 3.142, 0.388], [8.328, 8.874, 0.117], [3.151, 9.177, 9.773], [9.671, 0.216, 0.926], [6.546, 6.006, 6.244]], "O": [[8.356, 1.594, 1.597], [10.627, 9.967, 5.391], [5.738, 5.978, 2.724], [11.107, 6.024, 1.199], [8.065, 5.143, 0.531], [10.59, 2.711, 8.586], [1.949, 10.572, 2.668], [9.272, 8.389, 1.974], [9.703, 4.791, 3.406], [7.067, 7.641, 0.768], [6.711, 6.913, 7.863], [8.167, 2.819, 7.595], [3.816, 8.287, 4.081], [3.737, 2.409, 7.639], [1.686, 7.236, 10.189], [1.171, 3.363, 0.742], [11.322, 1.014, 0.446], [7.492, 3.118, 4.215], [1.722, 6.821, 6.214], [5.608, 0.99, 4.16], [2.047, 9.976, 11.053], [10.069, 10.047, 11.277], [6.702, 7.193, 4.875], [4.552, 8.188, 10.456], [10.289, 10.884, 2.529], [9.959, 3.643, 0.53], [2.578, 3.787, 5.763], [8.302, 10.088, 4.244], [3.264, 4.428, 1.925], [2.235, 5.066, 8.334], [2.656, 8.448, 8.016], [4.797, 5.545, 0.307], [9.345, 0.152, 7.827], [7.662, 8.818, 9.75], [4.697, 4.451, 9.164], [4.421, 1.332, 0.342], [0.293, 8.448, 3.354], [0.081, 4.735, 10.056], [0.969, 0.257, 6.631], [1.732, 2.187, 9.838], [9.628, 1.116, 5.168], [1.15, 4.854, 3.537], [4.094, 10.669, 9.208], [4.471, 6.272, 6.471], [7.794, 10.61, 0.699], [4.813, 3.555, 3.726], [10.801, 2.447, 3.149], [6.97, 0.142, 6.259], [8.778, 5.399, 9.227], [10.829, 6.03, 7.528], [2.191, 1.886, 3.231], [5.765, 4.075, 6.254], [6.877, 0.694, 9.1], [10.646, 3.766, 5.959], [9.438, 7.512, 4.486], [0.009, 8.664, 7.874], [1.898, 9.381, 5.372], [8.347, 5.333, 6.31], [5.43, 9.915, 2.329], [7.039, 3.219, 10.219], [4.881, 9.262, 6.532], [2.409, 7.951, 1.826], [9.775, 7.576, 10.678], [8.173, 9.291, 6.863], [6.373, 3.237, 1.44], [9.177, 1.665, 10.574]], "Ti": [[0.621, 9.859, 6.592], [9.828, 9.042, 3.655], [5.081, 4.557, 1.885], [2.104, 8.929, 3.356], [5.925, 2.653, 4.848], [8.509, 1.465, 8.756]]}}, "run_times": ["melt and quench on the learned potential PET-MAD-S 1.6 (with VASP's single points, to correct its pressure), 6 runs (98 to 101 atoms): 5,557 to 30,570 s each on 4 vCPUs (AMD EPYC, Intel Xeon).", "r²SCAN+rVV10 relaxation in VASP, 6 runs (98 to 101 atoms): 665 to 4,381 s each on 16 vCPUs (AMD EPYC, Intel Xeon).", "r²SCAN response to a field in VASP, 4 runs (98 to 101 atoms): 2,426 to 5,354 s each on 16 vCPUs (AMD EPYC, Intel Xeon).", "r²SCAN+rVV10 force constants in VASP, 4 runs (98 to 101 atoms): 908 to 4,085 s each on 16 vCPUs (AMD EPYC, Intel Xeon).", "r²SCAN+rVV10 elastic constants in VASP, 6 runs (98 to 101 atoms): 1,183 to 3,007 s each on 16 vCPUs (AMD EPYC, Intel Xeon).", "HSE06 levels in VASP, 4 runs (98 to 101 atoms): 522 to 757 s each on 16 vCPUs (AMD EPYC, Intel Xeon).", "r²SCAN optical spectrum in VASP, 4 runs (98 to 101 atoms): 1,148 to 2,100 s each on 16 vCPUs (AMD EPYC)."]}